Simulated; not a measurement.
{"formula": "SrAu(SeO3)2", "space_group": "C2/c", "property": "effective masses", "method": {"name": "r²SCAN without spin–orbit coupling or phonons, as the bare bands' conductivity masses, averaged over each edge's carriers at 300 K", "program": "The DFT code and BoltzTraP2 26.3.1"}, "notes": ["A carrier's mass is the harmonic mean over directions.", "The distance to the next band is the least at one k-point, among the states within 0.1 eV of the edge.", "The masses are averaged over magnetic domains.", "Spin–orbit coupling on its heavy atoms can change the masses markedly.", "The moments are held in their order, which a real crystal may have lost at 300 K. Another order, even of nearly the same energy, can halve or double a heavy mass.", "Values are capped at 50 mₑ. A heavier mass is only rough, and the interpolation's noise can make it far too light.", "The remaining notes are on the crystal's structure and ground state.", "r²SCAN can choose the wrong magnetic order, or give one to a crystal that really has none."], "caution": "Some of these results are doubtful; see the notes after them.", "values": {"electron_mass_mₑ": 9.1, "electron_masses_by_direction_mₑ": {"along b": 3.2, "at 23° from the normal to the bc plane": "over 50", "at 4° from [10−1]": "over 50"}, "electron_density_of_states_mass_mₑ": 12, "effective_density_of_conduction_states_at_300_K_per_cm3": 1e+21, "distance_to_the_next_conduction_band_of_its_spin_eV": 0.0, "hole_mass_mₑ": 45, "hole_masses_by_direction_mₑ": {"along b": 19, "at 5° from the normal to the bc plane": "over 50", "at 5° from c": "over 50"}, "hole_density_of_states_mass_mₑ": 17, "effective_density_of_valence_states_at_300_K_per_cm3": 1.8e+21, "distance_to_the_next_valence_band_of_its_spin_eV": 0.0}, "structure": {"cell": {"a": 7.992, "b": 5.337, "c": 15.568, "beta": 92.09}, "sites": [["Sr", "4e", 0, 0.0622, 0.25], ["Au", "4a", 0, 0, 0], ["Se", "8f", 0.1328, 0.4995, 0.1033], ["O", "8f", 0.0304, 0.2178, 0.6146], ["O", "8f", 0.0376, 0.2981, 0.4071], ["O", "8f", 0.1941, 0.4411, 0.2049]], "relaxed_in": "r²SCAN", "starting_structure": "a calculated one from the Open Quantum Materials Database"}, "ground_state": {"method": "r²SCAN", "program": "dft", "energy_above_hull_meV_per_atom": 89, "magnetic_order": "antiferromagnetic"}, "notes_on_the_results": {"notes": ["Electrons: 3.21 mₑ along b, 83 at 23° from the normal to the bc plane and 210 at 4° from [10−1], with a harmonic mean of 9.14. Their density-of-states mass, with all bands and valleys, is 11.6 mₑ. At the edge's own wavevector, the next band of its spin lies 0.02 eV higher. Among the states within 0.1 eV of the edge, that vertical distance falls to zero.", "Holes: 19.3 mₑ along b, 86 at 5° from the normal to the bc plane and 410 at 5° from c, with a harmonic mean of 45.5. Their density-of-states mass, with all bands and valleys, is 17.4 mₑ. At the edge's own wavevector, the next band of its spin lies 0.01 eV lower. Among the states within 0.1 eV of the edge, that vertical distance falls to zero.", "The gap of these bands, 1.06 eV, is well under HSE06's, 2.34, so their edges may be other states than the real ones, or have other shapes.", "The magnetic cell is twice as large as the crystal's primitive cell. That folds the bands, so the next band can be the same one, brought from another wavevector.", "The remaining notes are on the crystal's structure and ground state.", "Without a U, the gap in r²SCAN of a compound with moments on an open d shell can be several times too narrow."], "on_the_method": {"known_error": "We have no test on magnets or on bands as narrow as its electrons' and holes', whose masses depend strongly on the functional, and whose real carriers often hop as small polarons."}}, "run_times": {"this_property": ["r²SCAN single point with band energies, 5 runs (40 atoms, 64 k-points, spin-polarised): from 45 s (bands at 1 k-point) to 7.6 min (bands at 298 k-points) on 16 vCPUs (AMD EPYC), summing to 20 min.", "BoltzTraP2, band interpolation and Boltzmann transport (40 atoms, 8 bands, 301 irreducible k-points): 4 s on 4 vCPUs (AMD EPYC).", "Together these used 5.5 vCPU-hours."]}}